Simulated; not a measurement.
{"formula": "MgGa2Bi", "space_group": "P4/mmm", "property": "electric field gradients and quadrupole couplings", "method": {"name": "r²SCAN", "program": "dft", "known_error": "In our tests on 74 crystals, 83 quadrupole couplings of various elements lay typically 10% from the measured ones, and within 25% four times in five, though small ones can be far off."}, "notes": ["The gradients are for atoms at rest. Vzz is the tensor's principal value of largest size. A coupling is the size of eQVzz/h, for the isotope's tabulated quadrupole moment Q (Stone, IAEA, INDC(NDS)-0833, 2021, and for Bi arXiv:2503.19488). The gradients are calculated with harder PAW data than usual, which can change the gradients at elements other than Bi by about a tenth.", "Spin–orbit coupling is left out, which can move the gradients at and beside Bi. In our tests it moved some heavy elements' by next to nothing, and Bi's in Bi₂Se₃ by over half."], "caution": "Some of these results are doubtful; see the notes after them.", "structure": {"cell": {"a": 4.279, "c": 4.966}, "sites": [["Mg", "1a", 0, 0, 0], ["Ga", "2e", 0, 0.5, 0.5], ["Bi", "1c", 0.5, 0.5, 0]], "relaxed_in": "r²SCAN", "starting_structure": "a calculated one from the Alexandria database"}, "values": {"sites": {"Mg": {"Vzz_1e21_V_per_m2": 1.07, "asymmetry": 0.0, "isotope": "25Mg", "quadrupole_coupling_size_MHz": 5.15, "highest_NQR_line_MHz": 1.54}, "Ga": {"Vzz_1e21_V_per_m2": -2.54, "asymmetry": 0.45, "isotope": "69Ga", "quadrupole_coupling_size_MHz": 10.5, "highest_NQR_line_MHz": 5.43}, "Bi": {"Vzz_1e21_V_per_m2": 49.5, "asymmetry": 0.0, "Vzz_axis": "along c", "isotope": "209Bi", "quadrupole_coupling_size_MHz": 505, "highest_NQR_line_MHz": 84.2}}}, "ground_state": {"method": "r²SCAN", "program": "dft", "energy_above_hull_meV_per_atom": 201, "magnetic_order": "none"}, "notes_on_the_results": {"notes": ["By Löwdin's projections, Bi's p orbital along the axis of Vzz holds 0.94 electrons, and the two across it 1.30 each on average. These counts move charge from anions to cations, so they compare only between sites with like neighbours, and to about 0.03 electron. In our tests such counts followed large changes of a gradient, but not always those of about 10%.", "At Mg and Ga, a coarser mesh of k-points may change the gradient by up to a quarter, or by 0.04 × 10²¹ V/m² where it is small."]}, "run_times": {"this_property": ["r²SCAN single point with electric field gradients (4 atoms, 10,830 k-points, 800 eV cutoff): 34 s on 16 vCPUs (AMD EPYC).", "r²SCAN single point with electric field gradients (4 atoms, 4,312 k-points, 800 eV cutoff): 69 s on 4 vCPUs (Intel Xeon).", "r²SCAN single point (4 atoms, 2,178 k-points): 17 s on 4 vCPUs (AMD EPYC).", "Together these used 15 vCPU-minutes."]}}